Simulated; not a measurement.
{"material": "amorphous Al₃₈Sn₃₅In₂₇ oxide", "nominal_atomic_percent": {"Al": 14.21, "In": 10.09, "O": 62.62, "Sn": 13.08}, "how_its_cells_were_made": "The learned potential PET-MAD-S 1.6 cooled 6 melts of about 99 atoms (starting temperature 3600 to 3900 K) at 79 to 86 K/ps, with its pressure corrected to DFT's, to 45% of their starting temperature, and then to 300 K in a few ps. VASP, in r²SCAN+rVV10 without spin, then relaxed each glass's atoms and volume at 0 K. Springs kept the hot anions from pairing. So fast a quench leaves more disorder than a real glass has, and the composition may really crystallise or unmix.", "cells": 6, "density": {"method": "The volume that VASP's r²SCAN+rVV10 gave after the learned potential's quench.", "known_error": "It was 4% from the measured density (root mean square) in 45 oxide glasses and dense films.", "g_per_cm3": 5.61}, "thermal_conductivity": {"method": "Calculated by the harmonic theory of Allen and Feldman, in r²SCAN+rVV10 without spin, by our plane-wave PAW DFT code. That relaxed each cell's atoms again at its volume, to 0.003 eV/Å, and found its force constants by perturbation theory, at 500 eV and Γ. They were interpolated to 4×4×4 wavevectors, with the long-ranged forces of the Born charges. A mode's diffusivity sums its couplings to the others by the heat flux, and we gave that sum's delta function a Gaussian's standard deviation of 1.3 meV, which is four spacings of the lower half of the modes. The modes have Bose–Einstein statistics, and the structure is frozen at every temperature. Anharmonicity, the long free paths of sound waves, any electrons' heat and a film's interfaces are left out.", "known_error": "It usually reads low, and it failed its check on films. For about 55 bulk oxide glasses at room temperature, it gave a median 0.8 of the measured value, and 0.65 to 1.1 for eight in ten. About a quarter of those were measured as diffusivities, which we multiplied by our own heat capacities. For 19 oxide and nitride films the median was 0.8 too, but that range was 0.5 to 1.6, and it predicted the changes between one laboratory's films no better than assuming none. In–Zn and In–Ga–Zn oxides read 0.45 to 0.75, and no oxide of Hf or Zr could be checked. Other temperatures are nearly unchecked, and the cold values can be much lower still, as Si₃N₄'s was at 100 K.", "numerical_tests": "In tests on three to fourteen oxide cells each, other k-points, a higher cutoff or HSE06 moved the value at 300 K by under 2%. Twice the atoms moved Al₂O₃'s by 2%, and SiO₂'s by −1 ± 8%. VASP's force constants, with our own sum, agreed within 3% in two cells.", "at_300_k_w_per_m_k": 0.821, "its_standard_error_over_the_cells": 0.01, "by_cell_at_300_k_w_per_m_k": {"1": 0.799, "2": 0.867, "3": 0.828, "4": 0.782, "5": 0.799, "6": 0.853}, "thermal_diffusivity_at_300_k_mm2_per_s": 0.333, "by_temperature_w_per_m_k": {"100 K": 0.402, "150 K": 0.56, "200 K": 0.677, "250 K": 0.761, "300 K": 0.821, "400 K": 0.898, "500 K": 0.94, "600 K": 0.966}}, "minimum_thermal_conductivity": {"method": "Cahill and Pohl's formula, for comparison, with the speeds of sound from Voigt's averages of VASP's r²SCAN+rVV10 elastic constants. For those a learned potential proposed how the ions follow a strain.", "known_error": "For about 75 oxides and nitrides, the value at 300 K was a median 1.0 times the measured one, and 0.7 to 1.6 for eight in ten. Such cells' Young's moduli average about a fifth under the measured ones, so the speeds are probably a tenth low.", "longitudinal_and_transverse_speeds_km_per_s": [5.68, 2.94], "at_300_k_w_per_m_k": 1.1, "at_high_temperature_w_per_m_k": 1.2}, "thermodynamics": {"method": "Our harmonic sums over the same r²SCAN+rVV10 modes of our DFT code, at constant volume.", "known_error": "They weren't checked against measurements. They leave out anharmonicity, expansion, the glass transition and the configurational entropy.", "heat_capacity_j_per_g_k": {"100 K": 0.168, "150 K": 0.26, "200 K": 0.336, "250 K": 0.395, "300 K": 0.44, "400 K": 0.498, "500 K": 0.532, "600 K": 0.553}, "vibrational_entropy_at_300_k_j_per_k_and_mole_of_atoms": 18.0, "zero_point_energy_mev_per_atom": 74.6}, "vibrations": {"method": "Our sums over the same harmonic r²SCAN+rVV10 modes and Allen–Feldman diffusivities of our DFT code, with the cells pooled. A participation ratio is 1 where all atoms share a mode's energy equally.", "known_error": "They weren't checked against measurements. In four cells of various glasses, VASP's wavenumbers agreed within about 5 cm⁻¹ (root mean square). So small a cell describes the lowest band poorly, and overstates a localised mode's participation ratio.", "columns": ["per cent of the modes", "their mean diffusivity in mm²/s", "per cent of the conductivity at 300 K", "their mean participation ratio at Γ", "per cent of the infrared intensity at Γ, by the Born charges of every cell"], "by_wavenumber_per_cm": {"0 to 50": [1.1, 1.048, 4.8, 0.09, 0.1], "50 to 100": [6.1, 0.53, 13.2, 0.21, 1.0], "100 to 150": [8.6, 0.434, 15.1, 0.26, 1.5], "150 to 200": [8.2, 0.385, 12.4, 0.34, 3.2], "200 to 250": [7.9, 0.346, 10.3, 0.4, 4.7], "250 to 300": [7.6, 0.311, 8.6, 0.4, 6.2], "300 to 350": [6.8, 0.291, 6.8, 0.39, 6.3], "350 to 400": [6.7, 0.263, 5.7, 0.36, 6.8], "400 to 450": [6.3, 0.25, 4.7, 0.34, 6.7], "450 to 500": [6.3, 0.263, 4.6, 0.32, 10.2], "500 to 550": [6.1, 0.255, 3.9, 0.31, 10.8], "550 to 600": [5.6, 0.232, 3.0, 0.28, 9.9], "600 to 650": [5.2, 0.221, 2.4, 0.25, 7.8], "650 to 700": [4.6, 0.214, 1.8, 0.21, 7.6], "700 to 750": [4.5, 0.184, 1.4, 0.18, 5.4], "750 to 800": [3.7, 0.164, 0.9, 0.15, 4.7], "800 to 850": [2.7, 0.123, 0.4, 0.09, 4.0], "850 to 900": [1.3, 0.113, 0.2, 0.06, 1.7], "900 to 950": [0.5, 0.036, 0.0, 0.03, 0.9], "950 to 1000": [0.2, 0.026, 0.0, 0.02, 0.5]}}, "dielectric_response": {"method": "Perturbation theory in r²SCAN+rVV10 by our DFT code, on a shifted 2×2×2 mesh, with the ions' part from the harmonic modes at Γ. One soft mode can dominate that part in a cell, so these are medians over every cell.", "known_error": "These weren't themselves checked against measurements. In 356 oxide cells both constants were a median 2% above those of a method in VASP, whose static constant erred by about 25% against measured oxides. That one was 1.6 to 1.8 times too high for five of nine films with much La or Zr, and only 0.4 to 0.6 of the four highest measured constants, those of Nb₂O₅, SrTa₂O₆, LaLuO₃ and a bismuth borate.", "electronic_dielectric_constant": 3.77, "static_dielectric_constant": 13.0, "mean_born_charges_e": {"Al": 2.89, "In": 3.28, "O": -2.01, "Sn": 3.95}}, "run_times": ["r²SCAN+rVV10 relaxation, perturbation theory with a field and Allen–Feldman sums in our DFT code, 6 runs (99 atoms): 453 to 603 s each on 16 vCPUs (AMD EPYC)."]}